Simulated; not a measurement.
{"formula": "AgMnO4", "space_group": "P2_1/c", "property": "point defect", "of": {"defect": "Cd on Ag's site"}, "method": {"name": "r²SCAN supercell at one k-point, searched from several starting structures in PBEsol, relaxed in VASP, given its energies by single points in our DFT code, corrected for its size, and set against HSE06's band edges", "program": "VASP 6.6.1 for the supercells' structures, with our DFT code for their energies, our DFT code for the band edges and the permittivity, and pydefect 0.10.1 for the correction", "known_error": "Twenty donors' levels were 0.15 eV from measured ones on average, but the seven deeper than 0.1 eV were 0.4 off and the worst 1.4; formation energies were 0.5 eV off for Schottky and Frenkel pairs, nearly all in halides, and a like calculation of neutral oxygen vacancies was 0.8 eV off. All those tests but the oxygen vacancies' had VASP's energies for the supercells, and not our DFT code's. The cells weren't relaxed again in our DFT code, which would usually change the energies only slightly."}, "notes": ["Charges from +1 to −1 were calculated, in a supercell of 96 atoms whose images lie 11.1 Å apart. There, at one mean-value k-point, away from Γ, VASP relaxed ten defect structures with PBEsol, and then, with r²SCAN, the best at each charge that the defect held. A relaxation stops, often at its first step in the second functional, once it is predicted to gain under 4 meV more in the first or 8 meV in the second, and that gain is counted. One that runs out of steps may have up to 50 meV left. The size correction (after Kumagai and Oba) uses a static permittivity of 9.5 to 12.7 by axis.", "Only the nearest neighbours are listed, so longer bonds may be left out.", "The remaining notes are on the crystal's structure and ground state.", "r²SCAN puts Cu's and Ag's filled d levels too high, so such a compound's gap is typically 0.8 to 1.5 eV too narrow, and can close."], "caution": "Some of these results are doubtful; see the notes after them.", "structure": {"cell": {"a": 5.568, "b": 8.269, "c": 8.687, "beta": 126.11}, "sites": [["Ag", "4e", 0.0986, 0.0395, 0.343], ["Mn", "4e", 0.3915, 0.6884, 0.6532], ["O", "4e", 0.1973, 0.646, 0.0892], ["O", "4e", 0.23, 0.5612, 0.4826], ["O", "4e", 0.2818, 0.2264, 0.788], ["O", "4e", 0.4212, 0.6152, 0.8369]], "relaxed_in": "r²SCAN", "starting_structure": "a measured one from the Crystallography Open Database"}, "values": {"host_band_gap_eV": 1.44, "stable_charges": [1, 0], "further_charges_may_be_stable": true, "transition_levels": [{"charges": "+1/0", "above_valence_band_eV": 1.26, "below_conduction_band_eV": 0.18}], "formation_energy_with_fermi_level_at_valence_band_top_eV": {"+1": -0.25, "0": 1.01}, "formation_energy_with_fermi_level_in_mid_gap_eV": 0.46, "growth_for_these_energies": {"chemical_potentials_from_elements_at_0_K_eV": {"Cd": -2.98, "Ag": -0.33}, "in_equilibrium_with": ["the phases into which the crystal would decompose, in its place", "solid MnO₂ from the Materials Project", "solid Ag₄Mn₃O₈ from the Materials Project", "solid Cd₂Mn₃O₈ from the Materials Project"]}, "unpaired_electrons": {"+1": 0, "0": 1}}, "ground_state": {"method": "r²SCAN", "program": "our DFT code", "energy_above_hull_meV_per_atom": 75, "magnetic_order": "none"}, "notes_on_the_results": {"notes": ["Aligned by the mean electrostatic potential, HSE06's valence-band top lies 0.52 eV below r²SCAN's, and its conduction-band bottom 0.21 eV above r²SCAN's, whose gap is 0.71 eV with the supercell's settings. Unless it is said below, a deep level stays put while those edges move, so its depth changes by that edge's shift.", "The formation energies and levels are from single points in our DFT code with r²SCAN, at the same k-point, on the structures that VASP relaxed: the perfect cell's and the defect's at charges of +1, 0 and −1. The elements' energies are our DFT code's too, as the chemical potentials are. The structures, the spins, the orbitals that decide which states count and the relaxation that follows a capture are VASP's. So are r²SCAN's own gap and band edges above.", "At a charge of 0 the electron has a wide orbital made of the band's own states, so that electron's energy is counted from the conduction-band bottom, and moves with it from r²SCAN to HSE06.", "At a charge of +1, it has 6 O at 2.23 to 2.45 Å, where Ag had 6 O at 2.23 to 2.55 Å. At a charge of 0, with one unpaired electron and 46% of the atoms' spin on four Mn, it has 6 O at 2.23 to 2.47 Å, where Ag had 6 O at 2.23 to 2.55 Å.", "By these energies the crystal can't form from O₂ at 1000 K and 1 bar (−1.10 eV for O), so, of the growths that its competing phases allow, the one that needs the least of that gas is taken, whether or not it is the best. These energies put the crystal 68 meV per atom above its competing phases of other formulas, so it is taken as level with them, which narrows the chemical potentials' range or fixes them.", "The following capture's numbers are only for information, and aren't settled, since a carrier has a wide orbital, which so small a cell confines. At a charge of 0 the defect can capture a hole from the valence-band top, which frees 1.26 eV. The atoms then move, by 0.9 amu^½ Å in mass-weighted distance, and give 0.07 eV to phonons, so the emission peaks at 1.19 eV. Of that relaxation, 0.04 eV is the correction for the cell's size, mostly for the ions' polarisation beyond it. The motion and its forces are only those within the cell. They relax too little within the cell for the phonons' energy to be told from noise, but by a classical estimate the band is 0.14 eV wide at half its height at 300 K. As it came, that energy is 64 meV, for a Huang–Rhys factor of 1.0, which is only for information. The two states' parabolas cross 5.3 eV up, which is the classical barrier to capture without light. Any error in HSE06's gap passes into these energies.", "At a charge of −1 the extra electrons spread widely from each of the search's usual starting structures that settled in PBEsol, whose conduction band lies too low. So four distorted starting structures were relaxed again at a k-point where that band lies 0.05 eV higher. None gave a settled structure with those electrons localised in the gap. A DX centre isn't ruled out.", "With the Fermi level at the valence-band top, the formation energy is 2.64 eV at a charge of −1. By these runs that charge is never stable, and in a larger cell the defect may not keep it.", "With the Fermi level less than 0.25 eV above the valence-band top its energy is below zero, so it would form until it had pushed the Fermi level back. No growth is in equilibrium with so unstable a crystal. Its own atoms' chemical potentials are on average 0.07 eV higher than those that are used, and one element's may be many times that, which would shift the formation energies, but not the levels.", "Another form of this crystal is 5 meV per atom lower, so this one may be unstable to a distortion that this supercell can't hold."]}, "run_times": {"this_property": ["Our DFT code, r²SCAN single point, 5 runs: from 14 s (24 atoms, 36 k-points) to 4.5 min (96 atoms, 1 k-point, spin-polarised) on 4 vCPUs (Intel Xeon), summing to 8.8 min.", "Our DFT code, HSE06 single point with band energies (24 atoms, 54 k-points, bands at 2 k-points): 3.3 min on 16 vCPUs (AMD EPYC).", "Our DFT code, r²SCAN single point with band energies (24 atoms, 60 k-points, bands at 4 k-points): 20 s on 16 vCPUs (Intel Xeon).", "Our DFT code, r²SCAN DFPT Γ-point phonons, permittivity and Born charges with their ground state (24 atoms, 120 k-points, further k-points of its own for the field's response): 10 min on 16 vCPUs (Intel Xeon).", "pydefect, finite-size charge corrections, 13 runs: 2 to 4 s each on 4 vCPUs (AMD EPYC), summing to 40 s.", "Its runs, timed or not, include those on the perfect crystal, and any on an element, but not those behind its hull of competing phases."]}}